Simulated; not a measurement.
{"formula": "Hf2GaSi", "space_group": "P2_1/m", "property": "relaxed structure and formation energy", "method": {"name": "r²SCAN", "program": "dft", "known_error": "On alloys and other crystals with few anions or none in our tests, it missed measured formation enthalpies by 0.05 eV per atom and volumes by 1.5% on average. Its competing phases and elements may have used one too. Put on one zero, their energies agreed within 0.13 meV per atom in nine of ten, but about one magnetic run in fifty ended in another state."}, "notes": ["A learned potential took the relaxation's first steps, and DFT finished it. No distortion of lower symmetry was looked for, except any that an order of spins or orbitals brings, so the crystal may be unstable against one.", "The values with spin–orbit coupling rest on a further run, with no atom moved. All the others leave it out.", "The hull is built from a list of measured and predicted phases of these elements, in the same method. Most of those were relaxed by a learned potential and then loosely by DFT, which in a few left the potential's cell as it was.", "In our tests the cohesive energies of 22 transition metals missed by 0.4 eV per atom on average, and a compound carries its elements' errors in proportion.", "The states at the Fermi level are averaged over about 0.1 eV.", "A label such as Hf1 counts that element's sites, in the structure's order.", "The formation energy is relative to hcp Hf, α-Ga and diamond Si.", "Our list of phases has no other structure of this formula, so none was compared."], "values": {"formation_energy_eV_per_atom": -0.756, "energy_above_hull_meV_per_atom": 0, "cohesive_energy_eV_per_atom": 5.81, "band_gap_eV": 0.0, "states_at_fermi_level_per_eV_per_atom": 0.38, "unenhanced_sommerfeld_coefficient_mJ_per_K2_per_mol_of_atoms": 0.89, "density_g_per_cm3": 10.68, "volume_Å3_per_atom": 17.67, "magnetic_order": "none", "formation_energy_with_spin_orbit_eV_per_atom": -0.757, "band_gap_with_spin_orbit_eV": 0.0, "states_at_fermi_level_with_spin_orbit_per_eV_per_atom": 0.39, "dimensions_of_bonding": 3, "is_polar": false, "nearest_neighbours_Å": {"Ga–Si": 2.48, "Hf–Si": 2.71}, "neighbours": {"Hf1": "3 Si (2 at 2.72 and 1 at 2.93 Å), 4 Ga (1 at 2.73, 2 at 2.76 and 1 at 2.91 Å) and 6 Hf (2 at 3.37, 2 at 3.39 and 2 at 3.49 Å)", "Hf2": "4 Si (2 at 2.71, 1 at 2.72 and 1 at 2.96 Å), 3 Ga (2 at 2.76 and 1 at 2.94 Å) and 6 Hf (2 at 3.33, 2 at 3.39 and 2 at 3.47 Å)", "Ga": "2 Si at 2.48 Å and 7 Hf at 2.73 to 2.94 Å", "Si": "2 Ga at 2.48 Å and 7 Hf at 2.71 to 2.96 Å"}, "shortest_distances_of_other_pairs_Å": {"Ga–Ga": 3.75, "Si–Si": 3.75}, "lowest_mixture_of_other_formulas": [{"formula": "Hf4GaSi3", "space_group": "Pmm2", "share_of_atoms": 0.667, "formation_energy_eV_per_atom": -0.804, "structure_is_by_analogy": true}, {"formula": "HfGa", "space_group": "I4_1/amd", "share_of_atoms": 0.333, "formation_energy_eV_per_atom": -0.604, "structure_is_by_analogy": true}], "energy_above_that_mixture_meV_per_atom": -19}, "structure": {"cell": {"a": 5.321, "b": 3.753, "c": 7.54, "beta": 110.16}, "sites": [["Hf", "2e", 0.2052, 0.25, 0.4233], ["Hf", "2e", 0.7252, 0.25, 0.9318], ["Ga", "2e", 0.6218, 0.25, 0.2909], ["Si", "2e", 0.133, 0.25, 0.7914]], "relaxed_in": "r²SCAN", "before_relaxation": {"source": "a calculated one from the Alexandria database", "space_group": "P2_1/m", "cell": {"a": 5.35, "b": 3.778, "c": 7.571, "beta": 110.21}, "sites": [["Hf", "2e", 0.2038, 0.25, 0.423], ["Hf", "2e", 0.7258, 0.25, 0.932], ["Ga", "2e", 0.6202, 0.25, 0.2915], ["Si", "2e", 0.1327, 0.25, 0.7918]]}}, "notes_on_the_results": {"notes": ["The HfGa in the mixture lies 29 meV per atom below a measured form, which is in space group Pbcm (COD 1522450).", "The relaxed crystal is itself among the listed phases, one from Alexandria.", "No lower state came from starting with parallel spins."]}, "run_times": {"relaxation_and_ground_state": ["The learned potential PET-MAD, first guess at the structure, which DFT may not use (8 atoms): 14 s on 4 vCPUs (AMD EPYC).", "r²SCAN single point, 4 runs (8 atoms): from 14 s (72 k-points, spin-polarised) to 24 s (240 k-points, spin-polarised, light settings) on 4 vCPUs (AMD EPYC), summing to 77 s.", "r²SCAN single point (8 atoms, 630 k-points): 13 s on 16 vCPUs (AMD EPYC).", "r²SCAN relaxation, 2 runs (8 atoms): 13 s (270 k-points, 6 steps) and 19 s (630 k-points, 4 steps) on 16 vCPUs (AMD EPYC).", "r²SCAN single point with band energies (8 atoms, 324 k-points, bands at 454 k-points): 13 s on 16 vCPUs (AMD EPYC).", "r²SCAN single point with density of states (8 atoms, 150 k-points, 1,200-point k-mesh for the density of states): 17 s on 16 vCPUs (AMD EPYC).", "r²SCAN+SOC single point with density of states (8 atoms, 150 k-points, 1,200-point k-mesh for the density of states): 38 s on 16 vCPUs (AMD EPYC).", "Together these used 36 vCPU-minutes."]}}